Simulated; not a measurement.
{"formula": "Pd7CuP2", "space_group": "I4/mmm", "property": "electric field gradients and quadrupole couplings", "method": {"name": "r²SCAN", "program": "dft", "known_error": "In our tests on 74 crystals, 83 quadrupole couplings of various elements lay typically 10% from the measured ones, and within 25% four times in five, though small ones can be far off."}, "notes": ["The gradients are for atoms at rest. Vzz is the tensor's principal value of largest size. A coupling is the size of eQVzz/h, for the isotope's tabulated quadrupole moment Q (Stone, IAEA, INDC(NDS)-0833, 2021). A site's number counts its element's sites in the structure's order."], "caution": "Some of these results are doubtful; see the notes after them.", "values": {"sites": {"Pd1": {"Vzz_1e21_V_per_m2": null}, "Pd2": {"Vzz_1e21_V_per_m2": null}, "Pd3": {"Vzz_1e21_V_per_m2": null}, "Cu": {"Vzz_1e21_V_per_m2": 0.41, "asymmetry": 0.0, "Vzz_axis": "along c", "isotope": "63Cu", "quadrupole_coupling_size_MHz": 2.2, "highest_NQR_line_MHz": 1.1}, "P": {"Vzz_1e21_V_per_m2": -0.01}}}, "structure": {"cell": {"a": 3.92, "c": 19.231}, "sites": [["Pd", "2a", 0, 0, 0], ["Pd", "4d", 0, 0.5, 0.25], ["Pd", "8g", 0, 0.5, 0.1016], ["Cu", "2b", 0, 0, 0.5], ["P", "4e", 0, 0, 0.1696]], "relaxed_in": "r²SCAN", "starting_structure": "a calculated one from the Alexandria database"}, "ground_state": {"method": "r²SCAN", "program": "dft", "energy_above_hull_meV_per_atom": 53, "magnetic_order": "none"}, "notes_on_the_results": {"notes": ["In 10²¹ V/m², Vzz comes out as −0.68 (asymmetry 0.00) at Pd1, −0.97 (asymmetry 0.00) at Pd2 and −1.92 (asymmetry 0.16) at Pd3. That isn't given as a value, since it's what is left of large parts that cancel, on which our codes have disagreed.", "At Cu, a coarser mesh of k-points changes the gradient by 7%.", "By Löwdin's projections, Cu's d orbitals hold 9.79 electrons, and dxy + dx²−y² − (dxz + dyz)/2 − dz² is +0.01, with z along the axis of Vzz. These counts move charge from anions to cations, so they compare only between sites with like neighbours, and to about 0.03 electron. A positive imbalance makes Vzz more positive, but uneven p orbitals, which aren't counted, often outweigh it.", "At P, a coarser mesh of k-points may change the gradient by up to a quarter, or by 0.04 × 10²¹ V/m² where it is small.", "At P the asymmetry comes out as 0.00. Only Vzz is given as a value, and it shows only that the gradient is near zero, since in a metal so small a one may be mostly the k-mesh's noise."]}, "run_times": {"this_property": ["r²SCAN single point with electric field gradients, 2 runs (10 atoms): 13 s (2,700 k-points) and 13 s (1,600 k-points) on 16 vCPUs (AMD EPYC).", "r²SCAN single point (10 atoms, 675 k-points): 28 s on 4 vCPUs (AMD EPYC).", "Together these used 8.8 vCPU-minutes."]}}